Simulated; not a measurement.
{"formula": "C8H20ClCrNO3", "space_group": "C2", "property": "electric field gradients and quadrupole couplings", "method": {"name": "r²SCAN+rVV10", "program": "dft", "known_error": "In our tests on 74 crystals, 83 quadrupole couplings of various elements lay typically 10% from the measured ones, and within 25% four times in five, though small ones can be far off."}, "notes": ["The gradients are for atoms at rest. Vzz is the tensor's principal value of largest size. A coupling is the size of eQVzz/h, for the isotope's tabulated quadrupole moment Q (Stone, IAEA, INDC(NDS)-0833, 2021). A site's number counts its element's sites in the structure's order.", "Our tests had no ²H, and no ¹⁴N in a molecule. Where water or a CH₃, NH₃ or NH₄ group turns, a measured coupling is an average, and can be far smaller.", "The remaining notes are on the crystal's structure and ground state.", "In a crystal of molecules, the gap in r²SCAN+rVV10 was typically 35 to 45% narrower than by G₀W₀ in our tests."], "caution": "Some of these results are doubtful; see the notes after them.", "values": {"sites": {"N1": {"Vzz_1e21_V_per_m2": -0.041, "asymmetry": 0.57, "isotope": "14N", "quadrupole_coupling_size_MHz": 0.02, "highest_NQR_line_MHz": 0.018}, "N2": {"Vzz_1e21_V_per_m2": -0.126, "asymmetry": 0.97, "isotope": "14N", "quadrupole_coupling_size_MHz": 0.062, "highest_NQR_line_MHz": 0.062}, "H1": {"Vzz_1e21_V_per_m2": 2.78, "asymmetry": 0.03, "isotope": "2H", "quadrupole_coupling_size_MHz": 0.192, "highest_NQR_line_MHz": 0.145}, "H2": {"Vzz_1e21_V_per_m2": 2.76, "asymmetry": 0.04, "isotope": "2H", "quadrupole_coupling_size_MHz": 0.191, "highest_NQR_line_MHz": 0.145}, "H3": {"Vzz_1e21_V_per_m2": 2.76, "asymmetry": 0.04, "isotope": "2H", "quadrupole_coupling_size_MHz": 0.191, "highest_NQR_line_MHz": 0.145}, "H4": {"Vzz_1e21_V_per_m2": 2.73, "asymmetry": 0.08, "isotope": "2H", "quadrupole_coupling_size_MHz": 0.188, "highest_NQR_line_MHz": 0.145}, "H5": {"Vzz_1e21_V_per_m2": 2.78, "asymmetry": 0.05, "isotope": "2H", "quadrupole_coupling_size_MHz": 0.192, "highest_NQR_line_MHz": 0.147}, "H6": {"Vzz_1e21_V_per_m2": 2.67, "asymmetry": 0.07, "isotope": "2H", "quadrupole_coupling_size_MHz": 0.185, "highest_NQR_line_MHz": 0.142}, "H7": {"Vzz_1e21_V_per_m2": 2.73, "asymmetry": 0.04, "isotope": "2H", "quadrupole_coupling_size_MHz": 0.188, "highest_NQR_line_MHz": 0.143}, "H8": {"Vzz_1e21_V_per_m2": 2.68, "asymmetry": 0.08, "isotope": "2H", "quadrupole_coupling_size_MHz": 0.185, "highest_NQR_line_MHz": 0.143}, "H9": {"Vzz_1e21_V_per_m2": 2.71, "asymmetry": 0.08, "isotope": "2H", "quadrupole_coupling_size_MHz": 0.187, "highest_NQR_line_MHz": 0.144}, "H10": {"Vzz_1e21_V_per_m2": 2.82, "asymmetry": 0.03, "isotope": "2H", "quadrupole_coupling_size_MHz": 0.195, "highest_NQR_line_MHz": 0.148}, "H11": {"Vzz_1e21_V_per_m2": 2.7, "asymmetry": 0.07, "isotope": "2H", "quadrupole_coupling_size_MHz": 0.186, "highest_NQR_line_MHz": 0.143}, "H12": {"Vzz_1e21_V_per_m2": 2.66, "asymmetry": 0.08, "isotope": "2H", "quadrupole_coupling_size_MHz": 0.184, "highest_NQR_line_MHz": 0.142}, "H13": {"Vzz_1e21_V_per_m2": 2.75, "asymmetry": 0.03, "isotope": "2H", "quadrupole_coupling_size_MHz": 0.19, "highest_NQR_line_MHz": 0.144}, "H14": {"Vzz_1e21_V_per_m2": 2.62, "asymmetry": 0.08, "isotope": "2H", "quadrupole_coupling_size_MHz": 0.181, "highest_NQR_line_MHz": 0.139}, "H15": {"Vzz_1e21_V_per_m2": 2.74, "asymmetry": 0.04, "isotope": "2H", "quadrupole_coupling_size_MHz": 0.189, "highest_NQR_line_MHz": 0.144}, "H16": {"Vzz_1e21_V_per_m2": 2.89, "asymmetry": 0.04, "isotope": "2H", "quadrupole_coupling_size_MHz": 0.2, "highest_NQR_line_MHz": 0.152}, "H17": {"Vzz_1e21_V_per_m2": 2.73, "asymmetry": 0.08, "isotope": "2H", "quadrupole_coupling_size_MHz": 0.188, "highest_NQR_line_MHz": 0.145}, "H18": {"Vzz_1e21_V_per_m2": 2.75, "asymmetry": 0.03, "isotope": "2H", "quadrupole_coupling_size_MHz": 0.19, "highest_NQR_line_MHz": 0.144}, "H19": {"Vzz_1e21_V_per_m2": 2.87, "asymmetry": 0.04, "isotope": "2H", "quadrupole_coupling_size_MHz": 0.199, "highest_NQR_line_MHz": 0.151}, "H20": {"Vzz_1e21_V_per_m2": 2.78, "asymmetry": 0.04, "isotope": "2H", "quadrupole_coupling_size_MHz": 0.192, "highest_NQR_line_MHz": 0.146}, "Cr": {"Vzz_1e21_V_per_m2": 7.02, "asymmetry": 0.05, "isotope": "53Cr", "quadrupole_coupling_size_MHz": 25.5, "highest_NQR_line_MHz": 12.7}, "C1": {"Vzz_1e21_V_per_m2": 3.98, "asymmetry": 0.18}, "C2": {"Vzz_1e21_V_per_m2": 4.06, "asymmetry": 0.17}, "C3": {"Vzz_1e21_V_per_m2": 1.12, "asymmetry": 0.22}, "C4": {"Vzz_1e21_V_per_m2": 1.05, "asymmetry": 0.16}, "C5": {"Vzz_1e21_V_per_m2": 1.04, "asymmetry": 0.35}, "C6": {"Vzz_1e21_V_per_m2": 4.08, "asymmetry": 0.2}, "C7": {"Vzz_1e21_V_per_m2": 4.0, "asymmetry": 0.18}, "C8": {"Vzz_1e21_V_per_m2": 0.98, "asymmetry": 0.39}, "O1": {"Vzz_1e21_V_per_m2": -5.84, "asymmetry": 0.83, "isotope": "17O", "quadrupole_coupling_size_MHz": 3.62, "highest_NQR_line_MHz": 0.984}, "O2": {"Vzz_1e21_V_per_m2": -5.65, "asymmetry": 0.85, "isotope": "17O", "quadrupole_coupling_size_MHz": 3.49, "highest_NQR_line_MHz": 0.947}, "O3": {"Vzz_1e21_V_per_m2": -5.77, "asymmetry": 0.81, "isotope": "17O", "quadrupole_coupling_size_MHz": 3.57, "highest_NQR_line_MHz": 0.975}, "Cl": {"Vzz_1e21_V_per_m2": 15.0, "asymmetry": 0.03, "Vzz_axis": "towards a neighbouring Cr", "isotope": "35Cl", "quadrupole_coupling_size_MHz": 29.6, "highest_NQR_line_MHz": 14.8}}}, "structure": {"cell": {"a": 11.32, "b": 7.731, "c": 13.96, "beta": 112.09}, "sites": [["N", "2a", 0, 0.0021, 0], ["N", "2b", 0, 0.4389, 0.5], ["H", "4c", 0.015, 0.7525, 0.3299], ["H", "4c", 0.0206, 0.0985, 0.4228], ["H", "4c", 0.0225, 0.0514, 0.2131], ["H", "4c", 0.0418, 0.8102, 0.9111], ["H", "4c", 0.058, 0.258, 0.3469], ["H", "4c", 0.0645, 0.4623, 0.6616], ["H", "4c", 0.0805, 0.7754, 0.4655], ["H", "4c", 0.076, 0.1841, 0.9277], ["H", "4c", 0.1115, 0.797, 0.0852], ["H", "4c", 0.1321, 0.8793, 0.2561], ["H", "4c", 0.128, 0.6155, 0.6009], ["H", "4c", 0.1197, 0.2146, 0.0616], ["H", "4c", 0.1448, 0.6216, 0.4029], ["H", "4c", 0.1422, 0.2631, 0.5839], ["H", "4c", 0.1743, 0.0643, 0.2031], ["H", "4c", 0.1794, 0.1329, 0.4354], ["H", "4c", 0.1892, 0.4162, 0.5112], ["H", "4c", 0.2234, 0.9248, 0.9638], ["H", "4c", 0.1991, 0.6188, 0.985], ["H", "4c", 0.2258, 0.4687, 0.9011], ["Cr", "4c", 0.2345, 0.972, 0.7487], ["C", "4c", 0.0415, 0.8856, 0.0941], ["C", "4c", 0.0405, 0.5509, 0.5963], ["C", "4c", 0.0576, 0.6822, 0.4024], ["C", "4c", 0.0952, 0.9786, 0.1968], ["C", "4c", 0.0892, 0.1974, 0.4228], ["C", "4c", 0.1089, 0.1181, 0.002], ["C", "4c", 0.1137, 0.3272, 0.509], ["C", "4c", 0.233, 0.0242, 0.0216], ["O", "4c", 0.1817, 0.8178, 0.7978], ["O", "4c", 0.1871, 0.1558, 0.773], ["O", "4c", 0.1937, 0.9446, 0.6268], ["Cl", "4c", 0.0581, 0.4677, 0.1794]], "relaxed_in": "r²SCAN+rVV10", "starting_structure": "a measured one from the Crystallography Open Database"}, "ground_state": {"method": "r²SCAN+rVV10", "program": "dft", "energy_above_hull_meV_per_atom": 167, "magnetic_order": "none"}, "notes_on_the_results": {"notes": ["Among the atoms of Cl, Vzz lies along 2 different directions.", "By Löwdin's projections, Cl's p orbital along the axis of Vzz holds 1.64 electrons, and the two across it 1.90 each on average. These counts move charge from anions to cations, so they compare only between sites with like neighbours, and to about 0.03 electron. In our tests such counts followed large changes of a gradient, but not always those of about 10%.", "Where the asymmetry is near 1, Vzz's sign and axis say little.", "The remaining notes are on the crystal's structure and ground state.", "Its volume ends 10% smaller than in the measured structure from which it began. The calculation leaves out thermal and zero-point expansion."]}, "run_times": {"this_property": ["r²SCAN+rVV10 single point with electric field gradients (68 atoms, 72 k-points): 36 s on 16 vCPUs (AMD EPYC).", "r²SCAN+rVV10 single point (68 atoms, 72 k-points): 43 s on 16 vCPUs (AMD EPYC).", "Together these used 21 vCPU-minutes."]}}